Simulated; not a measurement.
{"formula": "C5H16CrN2O4", "space_group": "P-1", "property": "relaxed structure and formation energy", "method": {"name": "r²SCAN+rVV10", "program": "dft", "known_error": "On molecular and organic crystals with hydrogen in our tests, none with a Hubbard U, it put 14 formation energies 0.1 eV per atom below their measured enthalpies, and made volumes 5% too small, on average. Its competing phases and elements may have used any of our builds. Put on one zero, their energies agreed within 0.13 meV per atom in nine of ten, but about one magnetic run in fifty ended in another state."}, "notes": ["The hull is built from a list of measured and predicted phases of these elements, in the same method. Most of those were relaxed by a learned potential and then loosely by DFT, which in a few left the potential's cell as it was.", "In our tests the cohesive energies of 22 transition metals missed by 0.4 eV per atom on average, and a compound carries its elements' errors in proportion.", "The formation energy leaves out zero-point energy, which matters with so much hydrogen, and in our tests those of compounds rich in N–H bonds lay 0.06 to 0.19 eV per atom below their measured enthalpies.", "The cohesive energy is relative to free atoms, and not to free molecules.", "An organic compound can lie far above the hull and still keep, since its bonds change only over high barriers.", "The groups are judged by their atoms' distances, and leave out bonds to metals.", "A label such as N1 counts that element's sites, in the structure's order.", "In a crystal of molecules, the gap in r²SCAN+rVV10 was typically 35 to 45% narrower than by G₀W₀ in our tests."], "structure": {"cell": {"a": 5.617, "b": 9.031, "c": 9.488, "alpha": 110.02, "beta": 103.26, "gamma": 92.88}, "sites": [["N", "2i", 0.0421, 0.0476, 0.3391], ["N", "2i", 0.1214, 0.4944, 0.8384], ["H", "2i", 0.0093, 0.8519, 1.0027], ["H", "2i", 0.059, 0.0526, 0.661], ["H", "2i", 0.0663, 0.5211, 0.1687], ["H", "2i", 0.1271, 0.1169, 0.4548], ["H", "2i", 0.1174, 0.4026, 0.4888], ["H", "2i", 0.1594, 0.3878, 0.7641], ["H", "2i", 0.1777, 0.0061, 0.2825], ["H", "2i", 0.2172, 0.5116, 0.9519], ["H", "2i", 0.234, 0.3101, 0.0945], ["H", "2i", 0.2398, 0.9501, 0.8475], ["H", "2i", 0.25, 0.822, 0.6614], ["H", "2i", 0.2602, 0.1318, 0.1295], ["H", "2i", 0.2637, 0.49, 0.3833], ["H", "2i", 0.2949, 0.5925, 0.7103], ["H", "2i", 0.3412, 0.7135, 0.9079], ["H", "2i", 0.3568, 0.3168, 0.4125], ["Cr", "2i", 0.4541, 0.7691, 0.2755], ["C", "2i", 0.0055, 0.2736, 0.2397], ["C", "2i", 0.1295, 0.2119, 0.1067], ["C", "2i", 0.1277, 0.8648, 0.7366], ["C", "2i", 0.2039, 0.6347, 0.8038], ["C", "2i", 0.1966, 0.3772, 0.3896], ["O", "2i", 0.2384, 0.2117, 0.6576], ["O", "2i", 0.3256, 0.7996, 0.4162], ["O", "2i", 0.3569, 0.585, 0.1482], ["O", "2i", 0.3823, 0.8973, 0.1918]], "relaxed_in": "r²SCAN+rVV10", "before_relaxation": {"source": "a measured one from the Crystallography Open Database", "space_group": "P-1", "cell": {"a": 5.741, "b": 9.082, "c": 9.789, "alpha": 109.06, "beta": 104.92, "gamma": 93.2}, "sites": [["N", "2i", 0.0507, 0.0501, 0.3424], ["N", "2i", 0.1237, 0.4938, 0.838], ["H", "2i", 0.003, 0.837, 0.977], ["H", "2i", 0.02, 0.029, 0.653], ["H", "2i", 0.032, 0.513, 0.162], ["H", "2i", 0.123, 0.1, 0.437], ["H", "2i", 0.145, 0.402, 0.471], ["H", "2i", 0.157, 0.412, 0.771], ["H", "2i", 0.161, 0.016, 0.297], ["H", "2i", 0.193, 0.517, 0.932], ["H", "2i", 0.205, 0.296, 0.099], ["H", "2i", 0.219, 0.932, 0.826], ["H", "2i", 0.222, 0.825, 0.667], ["H", "2i", 0.241, 0.143, 0.135], ["H", "2i", 0.274, 0.474, 0.379], ["H", "2i", 0.276, 0.594, 0.722], ["H", "2i", 0.326, 0.698, 0.884], ["H", "2i", 0.336, 0.328, 0.41], ["Cr", "2i", 0.4581, 0.77, 0.274], ["C", "2i", 0.0083, 0.2763, 0.2429], ["C", "2i", 0.1205, 0.2138, 0.1125], ["C", "2i", 0.1198, 0.8606, 0.7303], ["C", "2i", 0.1996, 0.633, 0.801], ["C", "2i", 0.2057, 0.3809, 0.387], ["O", "2i", 0.2357, 0.2113, 0.6608], ["O", "2i", 0.339, 0.7947, 0.4111], ["O", "2i", 0.3532, 0.5894, 0.1467], ["O", "2i", 0.3839, 0.9026, 0.1968]]}}, "values": {"formation_energy_eV_per_atom": -0.556, "energy_above_hull_meV_per_atom": 122, "cohesive_energy_eV_per_atom": 4.15, "band_gap_eV": 3.49, "gap_is_direct": false, "least_direct_gap_eV": 3.54, "density_g_per_cm3": 1.68, "volume_Å3_per_atom": 7.78, "magnetic_order": "none", "covalent_groups_of_non_metals_per_formula_unit": {"C5H16N2": 1}, "dimensions_of_bonding": 0, "is_polar": false, "nearest_neighbours_Å": {"N–H": 1.04, "H–C": 1.09, "C–C": 1.53, "Cr–O": 1.61}, "neighbours": {"N1 and N2": "3 H at 1.04 to 1.05 Å and 1 C at 1.48 to 1.49 Å", "H1, H5, H9, H10, H11, H12, H13, H14, H15 and H16": "1 C at 1.09 Å", "H2, H6, H7 and H8": "1 N at 1.04 to 1.05 Å, facing 1 O at 1.71 to 1.74 Å (N–H···O 166 to 177°)", "H3 and H4": "1 N at 1.04 Å, facing 1 O at 1.76 to 1.78 Å (N–H···O 162 to 170°)", "Cr": "4 O at 1.61 to 1.68 Å [CrO₄ tetrahedron]", "C1": "4 C at 1.53 Å", "C2 and C5": "3 H at 1.09 Å and 1 C at 1.53 Å", "C3 and C4": "2 H at 1.09 Å (108° apart), 1 N at 1.48 to 1.49 Å and 1 C at 1.53 Å (N–C–C 114°)", "O1, O2, O3 and O4": "1 Cr at 1.61 to 1.68 Å"}, "lowest_mixture_of_other_formulas": [{"formula": "NH3·H2O", "space_group": "Pbca", "share_of_atoms": 0.5, "formation_energy_eV_per_atom": -0.675}, {"formula": "CH4", "space_group": "I-43m", "share_of_atoms": 0.223, "formation_energy_eV_per_atom": -0.258, "structure_is_from": "the Materials Project"}, {"formula": "CrO(OH)", "space_group": "Pmn2_1", "share_of_atoms": 0.143, "formation_energy_eV_per_atom": -1.982, "structure_is_from": "the Materials Project"}, {"formula": "C", "share_of_atoms": 0.134}], "energy_above_that_mixture_meV_per_atom": 122}, "measured": ["Measured at an unlisted temperature: a = 5.741 Å, b = 9.082 Å, c = 9.789 Å, α = 109.06°, β = 104.92° and γ = 93.20° (Chebbi et al., Acta Crystallographica C, 2000; COD 2011241). The relaxed volume is 5.4% smaller. In the measured cell, the relaxed fractional coordinates put every atom but H within 0.11 Å of its measured place, and every H within 0.28 Å. A measured place of H is often rough, above all where it was found with X-rays, which hardly see H and put it too near the atom that it is bonded to."], "notes_on_the_results": {"notes": ["DFT reaches this structure both by itself and after a learned potential has taken the relaxation's first steps. No distortion of lower symmetry was looked for, except any that an order of spins or orbitals brings, so the crystal may be unstable against one.", "Its volume ends 5% smaller than in the measured structure from which it began. The calculation leaves out thermal and zero-point expansion.", "The strongest bonds, judged by their lengths, form separate C₅H₁₆N₂ and CrO₄ groups, and the shortest contact between those is H–O at 1.71 Å. Between atoms other than H it is N–O at 2.74 Å.", "The formation energy is relative to N₂ molecules, H₂ molecules, antiferromagnetic bcc Cr, graphite and O₂ molecules.", "No other structure of this formula was found to lie lower.", "No moments survive from a start with parallel spins.", "The band gap is indirect, from a point near k = (−0.06, 0.07, 0.22) to the zone-boundary point k = (0.5, −0.5, 0). The least direct gap lies at a point near k = (−0.07, 0.07, 0.14). Here k is in the reciprocal axes of the conventional cell."]}, "run_times": {"relaxation_and_ground_state": ["The learned potential PET-OMat, first guess at the structure, which DFT may not use (56 atoms): 21 s on 4 vCPUs (Intel Xeon).", "r²SCAN+rVV10 single point, 2 runs (56 atoms, 36 k-points, spin-polarised): 17 to 28 s each on 16 vCPUs (Intel Xeon).", "r²SCAN+rVV10 relaxation, 4 runs (56 atoms): from 16 s (16 k-points, 6 steps) to 46 s (36 k-points, 11 steps) on 16 vCPUs (Intel Xeon), summing to 1.9 min.", "r²SCAN+rVV10 single point with band energies, 3 runs (56 atoms, 36 k-points): from 10 s (bands at 15 k-points) to 26 s (bands at 68 k-points) on 16 vCPUs (Intel Xeon), summing to 56 s.", "Together these used 58 vCPU-minutes."]}}